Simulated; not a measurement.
{"material": "Pt(001) on B-ended ReB₂(0001) (rhenium diboride structure)", "family": "metal films on borides", "design": {"metal": "Pt(001)", "substrate": "ReB2(0001):B"}, "interface": "Pt(001) on B-ended ReB₂(0001) (rhenium diboride structure)", "metal_structure": "fcc", "model": "A clean film on a clean face, at 0 K. It is strained to a common cell with at least six of its atoms to a layer, and never to a smaller one or a multiple of that, even where the two lattices match, so it usually meets the face at many different sites. The work of adhesion is the work to part them, or twice the metal's surface energy if that is less. The contact angle follows from it by the Young–Dupré equation.", "method": "r²SCAN+rVV10 with PAW at 450 eV, in the DFT code. The learned potential PET-MAD searched for the face's reconstruction and the film's placing, and DFT relaxed the lowest that it found, with the ceramic's lower half held and the film's outer layers rigid. There is no dipole correction. Each material's crystal and surface energy, and an insulator's band edges, were calculated once beforehand, and aren't among this design's timed runs.", "check_against_measurements": {"summary": "The work of adhesion was compared with published wetting, mostly read at second hand (Samsonov 1973, Passerone 2006 and 2007, and others). Nearly all is of liquid drops, whose works were divided by 0.78, the median ratio of the liquids' measured tensions to the calculated surface energies. On 18 pairs, changes were 1.21 J/m² off, against 1.36 for predicting none. All 18 were calculated to wet fully, though 13 were measured at over 90°, perhaps on oxidised faces. Each value is then twice the metal's surface energy, whatever the substrate. With one disputed pair, Cu on TiB₂, the method is no better than predicting no change. The height is unchecked. Those pairs are all on TiB₂, ZrB₂ and HfB₂, so the other borides are unchecked, as are films of Sb, Bi and compounds.", "properties": {"work of adhesion": {"bar": "missed, with an error in a change of 1.21 J/m² where at most 0.45 was allowed, and 55% of signs right where 80% were needed", "least_change_taken_as_resolved": "1.3 J/m²"}}}, "warnings": ["This face's ending names its highest atoms, or an ionic crystal's highest cation, which needn't make up its whole outer plane."], "work_of_adhesion_J_per_m2": 3.57, "work_to_part_J_per_m2": 3.57, "work_to_part_before_sides_relax_J_per_m2": 4.66, "work_to_part_by_PET_MAD_J_per_m2": 2.77, "given_back_as_sides_relax_J_per_m2": {"film": 0.36, "ceramic": 0.73}, "contact_angle_degrees": 65, "metal_surface_energy_J_per_m2": 2.5, "ceramic_surface_energy_mean_of_both_faces_J_per_m2": 4.27, "first_layer_above_highest_ceramic_atom_angstrom": 0.75, "first_layer_to_nearest_ceramic_atom": {"Pt–Re": {"least_angstrom": 3.57, "mean_angstrom": 3.82, "film_atoms": 11, "film_atoms_near_the_least": 9, "near_means_within_angstrom": 0.35}, "Pt–B": {"least_angstrom": 2.06, "mean_angstrom": 2.12, "film_atoms": 11, "film_atoms_near_the_least": 11, "near_means_within_angstrom": 0.35}}, "in_the_top_angstrom_of_a_cell_of_the_bare_face": "2 B", "area_angstrom2": 87.2, "film_principal_strains": [0.0437, -0.014], "angle_as_laid_between_film_shortest_in_plane_bond_and_face_shortest_repeat_degrees": 13.9, "k_mesh": [3, 3, 1], "crystals": ["ReB₂ is indexed in P63/mmc, with a = 2.897 Å, c = 7.457 Å, as DFT relaxed it. It started from the Crystallography Open Database's entry 2310090, which PET-MAD relaxed first."], "structure_relaxed_by_PET_MAD": {"cell_angstrom": [[-4.346, -7.527, 0.0], [10.14, -2.509, 0.0], [0.0, 0.0, 31.673]], "elements": ["Re", "Re", "Re", "Re", "Re", "Re", "Re", "Re", "Re", "Re", "Re", "Re", "B", "B", "B", "B", "B", "B", "B", "B", "B", "B", "B", "B", "B", "B", "B", "B", "B", "B", "B", "B", "B", "B", "B", "B", "Re", "Re", "Re", "Re", "Re", "Re", "Re", "Re", "Re", "Re", "Re", "Re", "B", "B", "B", "B", "B", "B", "B", "B", "B", "B", "B", "B", "B", "B", "B", "B", "B", "B", "B", "B", "B", "B", "B", "B", "Re", "Re", "Re", "Re", "Re", "Re", "Re", "Re", "Re", "Re", "Re", "Re", "B", "B", "B", "B", "B", "B", "B", "B", "B", "B", "B", "B", "B", "B", "B", "B", "B", "B", "B", "B", "B", "B", "B", "B", "Re", "Re", "Re", "Re", "Re", "Re", "Re", "Re", "Re", "Re", "Re", "Re", "B", "B", "B", "B", "B", "B", "B", "B", "B", "B", "B", "B", "B", "B", "B", "B", "B", "B", "B", "B", "B", "B", "B", "B", "Pt", "Pt", "Pt", "Pt", "Pt", "Pt", "Pt", "Pt", "Pt", "Pt", "Pt", "Pt", "Pt", "Pt", "Pt", "Pt", "Pt", "Pt", "Pt", "Pt", "Pt", "Pt", "Pt", "Pt", "Pt", "Pt", "Pt", "Pt", "Pt", "Pt", "Pt", "Pt", "Pt", "Pt", "Pt", "Pt", "Pt", "Pt", "Pt", "Pt", "Pt", "Pt", "Pt", "Pt"], "positions_angstrom": [[2.897, -6.691, 5.5], [-0.0, -6.691, 5.5], [-2.897, -6.691, 5.5], [4.346, -4.182, 5.5], [1.448, -4.182, 5.5], [-1.449, -4.182, 5.5], [5.794, -6.691, 5.5], [5.794, -1.673, 5.5], [2.897, -1.673, 5.5], [-0.0, -1.673, 5.5], [7.243, -4.182, 5.5], [4.346, -9.2, 5.5], [1.449, -5.854, 6.897], [-1.449, -5.854, 6.897], [5.794, -8.364, 6.897], [2.897, -3.345, 6.897], [-0.0, -3.345, 6.897], [7.243, -5.854, 6.897], [4.346, -5.854, 6.897], [-0.0, -8.364, 6.897], [1.449, -0.836, 6.897], [8.692, -3.345, 6.897], [5.794, -3.345, 6.897], [2.897, -8.364, 6.897], [2.897, -6.691, 7.626], [-0.0, -6.691, 7.626], [-2.897, -6.691, 7.626], [4.346, -4.182, 7.626], [1.448, -4.182, 7.626], [-1.449, -4.182, 7.626], [5.794, -6.691, 7.626], [5.794, -1.673, 7.626], [2.897, -1.673, 7.626], [-0.0, -1.673, 7.626], [7.243, -4.182, 7.626], [4.346, -9.2, 7.626], [1.449, -5.854, 9.138], [-1.449, -5.854, 9.138], [5.794, -8.364, 9.138], [2.897, -3.345, 9.138], [-0.0, -3.345, 9.138], [7.243, -5.854, 9.138], [4.346, -5.854, 9.138], [-0.0, -8.364, 9.138], [1.449, -0.836, 9.138], [8.692, -3.345, 9.138], [5.794, -3.345, 9.138], [2.897, -8.364, 9.138], [2.897, -6.691, 10.646], [0.0, -6.691, 10.646], [-2.897, -6.691, 10.646], [4.346, -4.182, 10.646], [1.449, -4.182, 10.646], [-1.449, -4.182, 10.646], [5.794, -6.691, 10.646], [5.794, -1.673, 10.646], [2.897, -1.673, 10.646], [0.0, -1.673, 10.646], [7.243, -4.182, 10.646], [4.346, -9.2, 10.646], [1.449, -5.854, 11.371], [-1.449, -5.854, 11.371], [5.794, -8.364, 11.371], [2.897, -3.345, 11.371], [0.0, -3.345, 11.371], [7.243, -5.854, 11.371], [4.346, -5.854, 11.371], [0.0, -8.364, 11.371], [1.449, -0.836, 11.371], [8.692, -3.345, 11.371], [5.794, -3.345, 11.371], [2.897, -8.364, 11.371], [2.897, -6.691, 12.887], [0.001, -6.691, 12.897], [-2.895, -6.693, 12.884], [4.347, -4.179, 12.889], [1.449, -4.183, 12.889], [-1.446, -4.184, 12.886], [5.796, -6.69, 12.88], [5.794, -1.672, 12.896], [2.899, -1.672, 12.891], [0.001, -1.676, 12.886], [7.243, -4.181, 12.888], [4.346, -9.203, 12.885], [1.45, -5.854, 14.4], [-1.45, -5.855, 14.396], [5.795, -8.366, 14.373], [2.893, -3.345, 14.391], [0.0, -3.351, 14.394], [7.248, -5.855, 14.377], [4.345, -5.851, 14.38], [-0.002, -8.363, 14.407], [1.444, -0.843, 14.388], [8.692, -3.353, 14.389], [5.795, -3.345, 14.401], [2.898, -8.365, 14.393], [2.905, -6.693, 15.079], [0.0, -6.682, 15.101], [-2.907, -6.697, 15.083], [4.338, -4.177, 15.094], [1.448, -4.182, 15.09], [-1.449, -4.181, 15.084], [5.8, -6.691, 15.079], [5.798, -1.67, 15.095], [2.885, -1.676, 15.096], [-0.004, -1.683, 15.082], [7.248, -4.188, 15.091], [4.352, -9.212, 15.088], [1.481, -5.853, 16.639], [-1.475, -5.853, 16.635], [5.784, -8.367, 16.58], [2.895, -3.341, 16.616], [-0.002, -3.356, 16.635], [7.246, -5.851, 16.593], [4.357, -5.856, 16.594], [-0.01, -8.372, 16.651], [1.423, -0.827, 16.614], [8.694, -3.346, 16.619], [5.802, -3.353, 16.644], [2.915, -8.365, 16.625], [1.463, -7.514, 18.264], [-1.471, -7.517, 18.235], [-4.363, -7.576, 18.346], [2.961, -5.044, 18.5], [0.004, -5.039, 18.32], [-2.959, -5.013, 18.501], [4.401, -7.535, 18.31], [4.328, -2.491, 18.193], [1.435, -2.564, 18.551], [-1.443, -2.572, 18.512], [5.79, -5.023, 18.224], [7.245, -2.516, 18.244], [-0.002, -6.694, 18.125], [-2.94, -6.682, 18.126], [4.355, -9.208, 18.187], [1.475, -4.214, 18.117], [-1.467, -4.218, 18.102], [5.809, -6.685, 18.061], [2.938, -6.701, 18.154], [2.834, -1.672, 18.212], [-0.0, -1.721, 18.07], [7.273, -4.209, 18.26], [4.343, -4.159, 18.194], [5.802, -1.657, 18.212], [6.181, -4.738, 20.253], [-1.91, -4.1, 20.189], [0.0, -1.942, 20.152], [1.905, -4.192, 20.203], [3.803, -6.528, 20.149], [6.391, -8.882, 20.122], [-0.01, -6.131, 20.216], [1.739, -8.272, 20.246], [8.064, -2.566, 20.21], [-1.789, -8.209, 20.225], [4.265, -2.756, 20.274], [6.246, -2.701, 22.278], [8.209, -4.721, 22.229], [0.17, -0.373, 22.316], [2.142, -2.451, 22.278], [4.138, -4.603, 22.235], [6.137, -6.638, 22.2], [0.032, -4.231, 22.254], [2.0, -6.307, 22.244], [4.03, -8.344, 22.232], [-2.026, -6.105, 22.245], [-0.067, -8.162, 22.32], [6.184, -4.626, 24.21], [-1.981, -4.17, 24.21], [0.126, -2.345, 24.21], [2.102, -4.398, 24.21], [4.077, -6.451, 24.21], [6.053, -8.504, 24.21], [-0.005, -6.223, 24.21], [1.97, -8.276, 24.21], [8.291, -2.801, 24.21], [-2.112, -8.048, 24.21], [4.209, -2.573, 24.21], [6.25, -2.687, 26.173], [8.226, -4.74, 26.173], [0.192, -0.406, 26.173], [2.168, -2.459, 26.173], [4.143, -4.512, 26.173], [6.118, -6.565, 26.173], [0.061, -4.284, 26.173], [2.036, -6.337, 26.173], [4.011, -8.39, 26.173], [-2.046, -6.109, 26.173], [-0.071, -8.162, 26.173]]}, "structure_relaxed_by_DFT": {"cell_angstrom": [[-4.346, -7.527, 0.0], [10.14, -2.509, 0.0], [0.0, 0.0, 31.673]], "elements": ["Re", "Re", "Re", "Re", "Re", "Re", "Re", "Re", "Re", "Re", "Re", "Re", "B", "B", "B", "B", "B", "B", "B", "B", "B", "B", "B", "B", "B", "B", "B", "B", "B", "B", "B", "B", "B", "B", "B", "B", "Re", "Re", "Re", "Re", "Re", "Re", "Re", "Re", "Re", "Re", "Re", "Re", "B", "B", "B", "B", "B", "B", "B", "B", "B", "B", "B", "B", "B", "B", "B", "B", "B", "B", "B", "B", "B", "B", "B", "B", "Re", "Re", "Re", "Re", "Re", "Re", "Re", "Re", "Re", "Re", "Re", "Re", "B", "B", "B", "B", "B", "B", "B", "B", "B", "B", "B", "B", "B", "B", "B", "B", "B", "B", "B", "B", "B", "B", "B", "B", "Re", "Re", "Re", "Re", "Re", "Re", "Re", "Re", "Re", "Re", "Re", "Re", "B", "B", "B", "B", "B", "B", "B", "B", "B", "B", "B", "B", "B", "B", "B", "B", "B", "B", "B", "B", "B", "B", "B", "B", "Pt", "Pt", "Pt", "Pt", "Pt", "Pt", "Pt", "Pt", "Pt", "Pt", "Pt", "Pt", "Pt", "Pt", "Pt", "Pt", "Pt", "Pt", "Pt", "Pt", "Pt", "Pt", "Pt", "Pt", "Pt", "Pt", "Pt", "Pt", "Pt", "Pt", "Pt", "Pt", "Pt", "Pt", "Pt", "Pt", "Pt", "Pt", "Pt", "Pt", "Pt", "Pt", "Pt", "Pt"], "positions_angstrom": [[2.897, -6.691, 5.5], [-0.0, -6.691, 5.5], [-2.897, -6.691, 5.5], [4.346, -4.182, 5.5], [1.448, -4.182, 5.5], [-1.449, -4.182, 5.5], [5.794, -6.691, 5.5], [5.794, -1.673, 5.5], [2.897, -1.673, 5.5], [-0.0, -1.673, 5.5], [7.243, -4.182, 5.5], [4.346, -9.2, 5.5], [1.449, -5.854, 6.897], [-1.449, -5.854, 6.897], [5.794, -8.364, 6.897], [2.897, -3.345, 6.897], [-0.0, -3.345, 6.897], [7.243, -5.854, 6.897], [4.346, -5.854, 6.897], [-0.0, -8.364, 6.897], [1.449, -0.836, 6.897], [8.692, -3.345, 6.897], [5.794, -3.345, 6.897], [2.897, -8.364, 6.897], [2.897, -6.691, 7.626], [-0.0, -6.691, 7.626], [-2.897, -6.691, 7.626], [4.346, -4.182, 7.626], [1.448, -4.182, 7.626], [-1.449, -4.182, 7.626], [5.794, -6.691, 7.626], [5.794, -1.673, 7.626], [2.897, -1.673, 7.626], [-0.0, -1.673, 7.626], [7.243, -4.182, 7.626], [4.346, -9.2, 7.626], [1.449, -5.854, 9.138], [-1.449, -5.854, 9.138], [5.794, -8.364, 9.138], [2.897, -3.345, 9.138], [-0.0, -3.345, 9.138], [7.243, -5.854, 9.138], [4.346, -5.854, 9.138], [-0.0, -8.364, 9.138], [1.449, -0.836, 9.138], [8.692, -3.345, 9.138], [5.794, -3.345, 9.138], [2.897, -8.364, 9.138], [2.897, -6.691, 10.646], [0.0, -6.691, 10.646], [-2.897, -6.691, 10.646], [4.346, -4.182, 10.646], [1.449, -4.182, 10.646], [-1.449, -4.182, 10.646], [5.794, -6.691, 10.646], [5.794, -1.673, 10.646], [2.897, -1.673, 10.646], [0.0, -1.673, 10.646], [7.243, -4.182, 10.646], [4.346, -9.2, 10.646], [1.449, -5.854, 11.371], [-1.449, -5.854, 11.371], [5.794, -8.364, 11.371], [2.897, -3.345, 11.371], [0.0, -3.345, 11.371], [7.243, -5.854, 11.371], [4.346, -5.854, 11.371], [0.0, -8.364, 11.371], [1.449, -0.836, 11.371], [8.692, -3.345, 11.371], [5.794, -3.345, 11.371], [2.897, -8.364, 11.371], [2.897, -6.692, 12.857], [0.001, -6.689, 12.86], [-2.895, -6.691, 12.855], [4.348, -4.179, 12.861], [1.449, -4.181, 12.855], [-1.448, -4.186, 12.855], [5.797, -6.69, 12.855], [5.796, -1.67, 12.868], [2.896, -1.674, 12.858], [0.002, -1.678, 12.856], [7.241, -4.177, 12.859], [4.342, -9.202, 12.858], [1.449, -5.855, 14.386], [-1.45, -5.856, 14.381], [5.794, -8.364, 14.368], [2.892, -3.342, 14.368], [0.002, -3.351, 14.376], [7.249, -5.85, 14.366], [4.345, -5.849, 14.368], [-0.0, -8.358, 14.39], [1.447, -0.845, 14.365], [8.692, -3.349, 14.381], [5.794, -3.34, 14.389], [2.901, -8.363, 14.383], [2.905, -6.692, 15.056], [0.001, -6.68, 15.071], [-2.904, -6.689, 15.06], [4.343, -4.176, 15.072], [1.449, -4.185, 15.058], [-1.453, -4.189, 15.059], [5.801, -6.682, 15.05], [5.8, -1.662, 15.075], [2.891, -1.675, 15.065], [-0.003, -1.691, 15.058], [7.247, -4.18, 15.071], [4.352, -9.206, 15.068], [1.484, -5.843, 16.596], [-1.473, -5.854, 16.586], [5.788, -8.348, 16.553], [2.886, -3.333, 16.572], [0.001, -3.358, 16.596], [7.248, -5.849, 16.552], [4.353, -5.852, 16.56], [-0.013, -8.361, 16.608], [1.422, -0.856, 16.573], [8.701, -3.344, 16.593], [5.796, -3.34, 16.609], [2.918, -8.369, 16.594], [1.46, -7.504, 18.239], [-1.473, -7.565, 18.232], [-4.328, -7.635, 18.203], [2.894, -4.99, 18.31], [0.042, -4.988, 18.298], [-2.982, -5.049, 18.463], [4.414, -7.534, 18.339], [4.263, -2.483, 18.156], [1.576, -2.504, 19.451], [-1.393, -2.537, 18.334], [5.812, -5.019, 18.174], [7.25, -2.497, 18.169], [-0.013, -6.676, 18.095], [-2.916, -6.701, 18.104], [4.39, -9.216, 18.288], [1.467, -4.032, 18.125], [-1.479, -4.224, 18.127], [5.812, -6.676, 17.988], [2.94, -6.682, 18.162], [2.672, -1.759, 18.178], [0.152, -1.802, 18.118], [7.284, -4.182, 18.326], [4.363, -4.155, 18.277], [5.766, -1.66, 18.196], [5.967, -4.872, 20.239], [-2.061, -4.246, 20.217], [-0.295, -2.11, 20.22], [1.96, -4.389, 20.216], [3.797, -6.658, 20.202], [6.166, -9.01, 20.036], [-0.079, -6.177, 20.171], [1.66, -8.318, 20.208], [7.841, -2.748, 20.18], [-1.912, -8.252, 20.239], [4.185, -2.788, 20.245], [6.069, -2.79, 22.278], [8.01, -4.825, 22.235], [-0.009, -0.458, 22.289], [1.959, -2.537, 22.257], [3.98, -4.667, 22.238], [5.956, -6.765, 22.168], [-0.12, -4.356, 22.237], [1.869, -6.419, 22.239], [3.864, -8.503, 22.21], [-2.194, -6.238, 22.191], [-0.198, -8.251, 22.301], [6.005, -4.726, 24.157], [-2.16, -4.27, 24.157], [-0.053, -2.445, 24.157], [1.922, -4.498, 24.157], [3.898, -6.551, 24.157], [5.873, -8.604, 24.157], [-0.185, -6.323, 24.157], [1.79, -8.376, 24.157], [8.112, -2.901, 24.157], [-2.292, -8.148, 24.157], [4.029, -2.673, 24.157], [6.07, -2.787, 26.12], [8.046, -4.84, 26.12], [0.012, -0.506, 26.12], [1.988, -2.559, 26.12], [3.963, -4.612, 26.12], [5.939, -6.665, 26.12], [-0.119, -4.384, 26.12], [1.856, -6.437, 26.12], [3.832, -8.49, 26.12], [-2.226, -6.209, 26.12], [-0.251, -8.261, 26.12]]}, "notes_on_the_results": {"warnings": ["The ceramic's top, from which the height is taken, is at its highest B, and 1.20 Å above the bare face's. Of the atoms in its outer 1 Å, 3 of 24 B have risen by 0.12 to 1.20 Å and 2 of 24 B have sunk by 0.10 to 0.20 Å. The rest have kept their heights within 0.1 Å."]}, "run_times": ["search of a film's placings with PET-MAD (188 atoms): 161 s on 16 vCPUs (AMD EPYC).", "r²SCAN+rVV10 relaxation of a slab, 5 runs (44 to 188 atoms): 61 to 2,156 s each on 16 vCPUs (AMD EPYC)."]}